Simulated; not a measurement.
{"formula": "CaMg(CO3)2", "space_group": "R-3", "property": "the elastic constants, and the bulk, shear and Young's moduli", "method": {"name": "small strains, starting from the crystal as relaxed in r²SCAN", "program": "VASP 6.6.1", "run_in": "r²SCAN", "as_run": ["VASP strained the relaxed crystal, in r²SCAN."], "by_quantity": ["bulk modulus: r²SCAN, Hill's mean"], "in_general": "The cell is strained slightly along each independent direction, its atoms are relaxed, and the elastic constants are read from the stresses, in the ground state's own method and magnetic order. The moduli are Hill's means for a dense polycrystal at 0 K. They say how a perfect crystal gives at first, and nothing of when it yields or breaks. Our DFT code, VASP or ABINIT gives the forces and stresses, and our own scripts fit the constants to them. Outside our DFT code they also relax the atoms, and they correct VASP's stress for its cutoff."}, "notes": ["VASP strained the relaxed crystal, in r²SCAN."], "structure": {"cell": {"a": 4.803, "c": 15.915}, "sites": [["Ca", "3a", 0, 0, 0], ["Mg", "3b", 0, 0, 0.5], ["C", "6c", 0, 0, 0.2426], ["O", "18f", 0.0348, 0.2832, 0.2436]], "relaxed_in": "r²SCAN", "starting_structure": "a measured one from the Crystallography Open Database"}, "values": {"bulk_modulus_in_GPa": 101, "shear_modulus_in_GPa": 49, "Young's_modulus_in_GPa": 126}, "notes_on_the_results": {"notes": ["Elastic constants in GPa (atoms relaxed under strains of about 1%, x along a and y in the plane of a and b): C₁₁ = 217, C₁₂ = 72.7, C₁₃ = 63.5, C₃₃ = 118, C₄₄ = 42.8, C₁₄ = 21.1, C₁₅ = −13.9.", "A polycrystal, by Hill's mean: bulk modulus 101 GPa, shear modulus 48.7 GPa, Young's modulus 126 GPa, Poisson's ratio 0.29."]}, "run_times": {"this_calculation": ["The learned potential PET-OMat, finite-difference Hessian to precondition DFT's relaxation, 5 runs (10 atoms): 9 to 15 s each on 4 vCPUs (Intel Xeon), summing to 59 s.", "VASP, r²SCAN relaxation in a fixed cell for the elastic constants, 5 runs (10 atoms, 196 k-points): from 95 s (2 steps) to 4.4 min (3 steps) on 16 vCPUs, summing to 17 min.", "Together these used 4.6 vCPU-hours."]}}